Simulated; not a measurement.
{"formula": "AgMnP2O7", "space_group": "P2_1/c", "property": "orbital make-up of the electronic states", "method": {"name": "r²SCAN+U (U = 1.7 eV on Mn), with Löwdin's projections of the states", "program": "our DFT code", "known_error": "In our tests on eleven compounds of Cr to Ni, VASP's U, which acts on other orbitals than our DFT code's, gave the d states 1 to 9 points more of the valence edge, in one made the lowest empty state another band's, and moved the d states' centre up by up to 0.4 eV and the anion's p down by up to 0.6 in the five where those were compared, while another choice of orbitals often changes a share by 10 to 60% of itself."}, "notes": ["Our DFT code projects the states on free atoms' orbitals, made orthogonal by Löwdin's method, and our own script averages over energy, so counts and shares are approximate.", "A shell's centre is the mean energy of the middle 80% of its filled states, over all its element's atoms, and its marks are the means around their 10% and 90% points. Its count includes its share of the bonds, so a formally empty shell has one too.", "What a shell has below the lowest energy that is counted, as in the 2s bands of N, O and F, is left out, so its count can be short.", "Energies are from the valence-band top, and states are counted down to −12 eV. A shell may have gaps between its marks, so its centre is a mean and needn't be a level. Weight in a distant band can pull a mark far out, and the centre too.", "The U lowers the filled states of the shell that it acts on and raises the empty ones, so these figures depend on its size.", "The shares of the highest filled and the lowest empty state are means over any states that are degenerate with them. Those within 0.3 eV can differ, since a flatter band nearby can outweigh that state.", "The rest of the states lies in shells that aren't named, such as most elements' outer s, or in no orbital, as between the atoms. Most metals' empty p shells aren't projected on, so their neighbours' counts and shares take in part of that weight.", "The remaining notes are on the crystal's structure and ground state.", "In our tests on oxides, the gap in r²SCAN with a U missed measured ones by 0.5 eV on average, and was about as often too wide as too narrow.", "r²SCAN+U can choose the wrong magnetic order, or give one to a crystal that really has none."], "caution": "The crystal's structure or ground state is in some doubt; see the notes after the results.", "structure": {"cell": {"a": 7.321, "b": 8.099, "c": 9.642, "beta": 113.3}, "sites": [["Ag", "4e", 0.2103, 0.025, 0.1903], ["Mn", "4e", 0.2374, 0.0069, 0.7485], ["P", "4e", 0.1719, 0.7055, 0.9605], ["P", "4e", 0.4226, 0.2392, 0.0379], ["O", "4e", 0.0419, 0.5775, 0.8505], ["O", "4e", 0.1276, 0.6163, 0.4108], ["O", "4e", 0.1844, 0.6865, 0.122], ["O", "4e", 0.2942, 0.199, 0.8731], ["O", "4e", 0.3183, 0.143, 0.6002], ["O", "4e", 0.3867, 0.6629, 0.9609], ["O", "4e", 0.4947, 0.0823, 0.1345]], "relaxed_in": "r²SCAN+U (U = 1.7 eV on Mn)", "starting_structure": "a guess, made by putting other elements into another crystal's structure, and relaxing or resizing it with learned potentials"}, "values": {"filled_shells": {"Ag 4d": {"electrons_per_atom": 9.9, "centre_eV": -1.02, "lower_mark_eV": -2.7, "upper_mark_eV": -0.4}, "Mn 3d": {"electrons_per_atom": 4.8, "centre_eV": -3.79, "lower_mark_eV": -6.6, "upper_mark_eV": -1.0}, "P 3p": {"electrons_per_atom": 1.1, "centre_eV": -6.29, "lower_mark_eV": -9.8, "upper_mark_eV": -3.0}, "O 2p": {"electrons_per_atom": 5.0, "centre_eV": -3.98, "lower_mark_eV": -7.7, "upper_mark_eV": -1.3}}, "shares_within_0.3_eV_of_the_valence_band_top_percent": {"Ag 4d": 42, "O 2p": 37, "Mn 3d": 16, "P 3p": 1, "the rest": 4}, "shares_within_0.3_eV_of_the_conduction_band_bottom_percent": {"Mn 3d": 56, "O 2p": 33, "P 3p": 2, "Ag 4d": 1, "the rest": 8}, "shares_of_the_highest_filled_state_percent": {"O 2p": 42, "Ag 4d": 35, "Mn 3d": 19, "P 3p": 1, "the rest": 4}, "shares_of_the_lowest_empty_state_percent": {"Mn 3d": 57, "O 2p": 30, "P 3p": 3, "Ag 4d": 1, "the rest": 9}, "other_spins_edge_below_the_valence_band_top_eV": 0.32, "other_spins_edge_above_the_conduction_band_bottom_eV": 2.24, "top_and_bottom_have_opposite_spins": false}, "ground_state": {"method": "r²SCAN+U", "program": "our DFT code", "energy_above_hull_meV_per_atom": 0, "magnetic_order": "ferromagnetic", "kind_of_order_is_decided_in_this_method": false}, "notes_on_the_results": {"notes": ["The remaining notes are on the crystal's structure and ground state.", "The magnetic order is undecided, since the lowest states are too close to rank with confidence.", "The gap depends on the order: in r²SCAN+U and on the same k-points, another state, with opposed spins and no net moment, has a gap that is 0.15 eV wider.", "The electrons with a U may settle in several states, and this is the lowest that a search found in this cell."]}, "run_times": {"this_property": ["Our DFT code, r²SCAN+U single point with density of states (44 atoms, 36 k-points, 392-point k-mesh for the density of states, spin-polarised): 9.3 min on 16 vCPUs (AMD EPYC)."]}}